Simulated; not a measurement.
{"material": "amorphous Lu₁O₁.₂₉N₀.₁₄ on monolayer MoS₂", "family": "amorphous insulators on monolayer channels", "design": {"channel": "MoS2", "host": "Lu", "guest": null, "share": 0.3, "nitrogen": 0.1}, "what": "one periodic stack of amorphous Lu₁O₁.₂₉N₀.₁₄ and monolayer MoS₂, with two interfaces", "formula": "Lu45Mo12H8N7O61S24", "method": "A stack is periodic, with one perfect trigonal prismatic sheet of 12 formula units between the two faces of a film of the insulator. The film was melted and quenched alone by the learned potential PET-MAD, with every mass set to 25 u, and four hydrogens on each face, which extra anions balance (two H₂O in an oxide). Restraints kept it within 21 Å, the anions apart, and each hydrogen on an anion near its face. That potential, with D3's dispersion, laid the sheet on the film and set the stack's height. Then r²SCAN+rVV10 relaxed its atoms for up to about eight steps at Γ, and r²SCAN at one other k-point lined up the sheet and the film's middle by the potentials at their atoms. The insulator's edges are medians over 6 cells of the glass alone, which PET-MAD quenched and r²SCAN relaxed. They are from PBE0 with 1/ε∞ of exact exchange, in one snapshot of PET-MAD's zero-point and 300 K vibrations. The sheet is cut from the 2H crystal, as r²SCAN+rVV10 relaxes that. Its edges are the free sheet's in HSE06, each moved as spin–orbit coupling moves r²SCAN's. The code is our DFT code, but for the crystal, the spin–orbit shifts and the glass's ε∞, which are VASP's.", "check_against_measurements": {"summary": "This method failed its check, against 20 barriers for holes by photoemission on MoS₂ and WS₂ of one or more layers. A change of insulator was 1.31 eV off (root mean square), where 0.5 was allowed and predicting no change gives 1.28. The values were 1.0 eV off, and the worst, one each of TiO₂ and ZnO, 2.5 eV. Three changes of channel on silica were 0.95 eV off, against 0.57. Six conduction edges by internal photoemission were from 0.4 eV too low to 1.4 eV too high. These figures are from before hydrogen was tethered to the anions in the melt. The channel's gap, which the barrier for electrons subtracts, is unchecked, as are the density, the permittivity and the bonds.", "properties": {}}, "caveats": ["The barriers rest on the dipoles of the film's faces, which the potential and the assumed amount of hydrogen set, and the standard errors leave that out. The potential feels no long-range field, and nothing keeps a film unpolarised. So a stack's barriers are for the film's middle, between faces whose own can differ by 2 eV. An insulator that is grown on a sheet may meet it quite differently, and its screening of the sheet's gap isn't included.", "A stack has a gap if r²SCAN gives it over 0.3 eV at its one k-point. The others are averaged in, and the mean is unsound if they are the majority.", "By our own rule, a cell is partly crystallised if its cations' strongest Bragg peak is over half a perfect crystal's. Glassy ones have 0.15 to 0.4 of it, and some lie between.", "The hybrid's gaps of these glasses can miss those of real films by about 2 eV either way. Silica's is 9.9 eV against a measured 8.9 (Afanas'ev and Stesmans, 2000).", "The quick quench leaves defects in some films, such as molecules of water, or silicon with under four anions."], "this_stack": {"electron_barrier_ev": null, "hole_barrier_ev": null, "r2scan_gap_at_one_k_point_ev": 0.077}, "mean_of_all_stacks": {"electron_barrier_ev": null, "hole_barrier_ev": null, "percent_with_a_gap": 25.0}, "partly_crystallised": false, "strongest_bragg_peak_of_the_cations": 0.274, "closest_pair_across_without_hydrogen": {"atoms": "S–O", "angstrom": 2.76}, "hydrogens_on_no_anion": 0, "oxygens_with_two_or_more_hydrogens": 0, "quench_ps": 15.3, "structure_from_learned_potential": {"lattice_angstrom": [[11.0, 0.0, 0.0], [-5.5, 9.526, 0.0], [0.0, 0.0, 22.979]], "sites_fractional": [["Mo", 0.1831, 0.6882, 0.0659], ["S", 0.8468, 0.3525, 0.0008], ["S", 0.8477, 0.3518, 0.1349], ["Mo", 0.3506, 0.0214, 0.0656], ["S", 0.0165, 0.6899, 0.0003], ["S", 0.0191, 0.6923, 0.1343], ["Mo", 0.1835, 0.1883, 0.0657], ["S", 0.8485, 0.8517, 0.9987], ["S", 0.8464, 0.8537, 0.1315], ["Mo", 0.3501, 0.5211, 0.0661], ["S", 0.0162, 0.1882, 0.998], ["S", 0.0155, 0.1857, 0.1338], ["Mo", 0.518, 0.8532, 0.0652], ["S", 0.1806, 0.5186, 0.9987], ["S", 0.1822, 0.5208, 0.1336], ["Mo", 0.516, 0.354, 0.0677], ["S", 0.1851, 0.0228, 0.9976], ["S", 0.1865, 0.0237, 0.133], ["Mo", 0.68, 0.6848, 0.0665], ["S", 0.3515, 0.3549, 0.9988], ["S", 0.348, 0.3548, 0.1346], ["Mo", 0.8484, 0.0211, 0.0651], ["S", 0.5171, 0.6864, 0.9982], ["S", 0.5152, 0.6874, 0.1338], ["Mo", 0.6809, 0.1842, 0.0675], ["S", 0.3504, 0.8544, 0.9981], ["S", 0.3522, 0.8543, 0.1315], ["Mo", 0.8497, 0.5215, 0.068], ["S", 0.5176, 0.189, 0.9994], ["S", 0.5145, 0.1864, 0.1353], ["Mo", 0.0184, 0.8569, 0.0662], ["S", 0.6827, 0.5193, 1.0], ["S", 0.6825, 0.5203, 0.1359], ["Mo", 0.0146, 0.3518, 0.0668], ["S", 0.6821, 0.0209, 0.9975], ["S", 0.6827, 0.0177, 0.1339], ["Lu", 0.7202, 0.359, 0.2571], ["O", 0.1402, 0.9418, 0.3397], ["Lu", 0.9644, 0.1346, 0.6734], ["Lu", 0.7328, 0.8621, 0.7559], ["O", 0.4058, 0.5868, 0.8701], ["N", 0.3451, 0.1598, 0.5889], ["Lu", 0.0075, 0.794, 0.411], ["O", 0.6174, 0.7943, 0.6132], ["O", 0.9329, 0.5104, 0.6744], ["N", 0.0923, 0.6605, 0.3584], ["Lu", 0.8451, 0.5901, 0.522], ["N", 0.5652, 0.736, 0.4839], ["Lu", 0.5825, 0.0657, 0.7598], ["Lu", 0.0851, 0.2122, 0.4388], ["O", 0.6601, 0.4366, 0.482], ["Lu", 0.0223, 0.4661, 0.3149], ["O", 0.8739, 0.0382, 0.3909], ["O", 0.6387, 0.191, 0.5642], ["Lu", 0.0561, 0.459, 0.6169], ["O", 0.5415, 0.1241, 0.6716], ["Lu", 0.3528, 0.424, 0.3491], ["N", 0.9547, 0.9839, 0.6037], ["O", 0.1036, 0.0078, 0.4534], ["Lu", 0.1416, 0.5462, 0.4487], ["N", 0.2717, 0.5508, 0.3086], ["Lu", 0.4953, 0.5122, 0.4719], ["O", 0.8791, 0.2334, 0.6126], ["O", 0.2962, 0.52, 0.6365], ["O", 0.5275, 0.3469, 0.8779], ["O", 0.8961, 0.5409, 0.9021], ["O", 0.6406, 0.1394, 0.2657], ["Lu", 0.8184, 0.2409, 0.5101], ["Lu", 0.7258, 0.3556, 0.8571], ["O", 0.9318, 0.5363, 0.2528], ["Lu", 0.6121, 0.6121, 0.6479], ["Lu", 0.7691, 0.845, 0.541], ["O", 0.9319, 0.2064, 0.2938], ["Lu", 0.33, 0.7755, 0.3469], ["Lu", 0.3371, 0.1895, 0.8469], ["O", 0.5837, 0.8905, 0.373], ["O", 0.969, 0.3757, 0.8532], ["O", 0.5724, 0.5486, 0.3816], ["O", 0.1742, 0.9448, 0.6944], ["Lu", 0.2931, 0.3307, 0.5931], ["O", 0.2318, 0.2525, 0.6782], ["O", 0.0077, 0.6704, 0.7774], ["Lu", 0.2145, 0.8793, 0.7745], ["O", 0.3252, 0.7567, 0.4395], ["O", 0.7398, 0.5537, 0.8184], ["O", 0.6566, 0.1689, 0.4382], ["O", 0.5224, 0.3051, 0.3005], ["O", 0.6038, 0.9092, 0.8073], ["O", 0.7923, 0.7267, 0.7061], ["O", 0.3944, 0.1012, 0.7776], ["O", 0.8705, 0.7852, 0.3415], ["Lu", 0.5341, 0.5208, 0.8297], ["Lu", 0.7045, 0.7859, 0.397], ["Lu", 0.9762, 0.8287, 0.6494], ["O", 0.2109, 0.5274, 0.789], ["O", 0.7555, 0.3298, 0.7625], ["O", 0.123, 0.957, 0.842], ["O", 0.9792, 0.3313, 0.4407], ["O", 0.883, 0.4388, 0.56], ["O", 0.6095, 0.1316, 0.8561], ["O", 0.7932, 0.6773, 0.5918], ["N", 0.8115, 0.8367, 0.8487], ["O", 0.3547, 0.0078, 0.4763], ["O", 0.0584, 0.3537, 0.7024], ["Lu", 0.7976, 0.5452, 0.7334], ["O", 0.6111, 0.4186, 0.6754], ["Lu", 0.6423, 0.0082, 0.6116], ["O", 0.7307, 0.0272, 0.6993], ["O", 0.2809, 0.4465, 0.4319], ["Lu", 0.538, 0.927, 0.4643], ["Lu", 0.6305, 0.3729, 0.3912], ["Lu", 0.0024, 0.0309, 0.3208], ["N", 0.424, 0.878, 0.5726], ["Lu", 0.183, 0.4372, 0.8751], ["Lu", 0.7342, 0.32, 0.6386], ["Lu", 0.9974, 0.0499, 0.8393], ["O", 0.188, 0.2092, 0.357], ["O", 0.0172, 0.9366, 0.2409], ["Lu", 0.2828, 0.4425, 0.7235], ["Lu", 0.3349, 0.9608, 0.6373], ["O", 0.177, 0.2465, 0.864], ["Lu", 0.9968, 0.4506, 0.766], ["O", 0.272, 0.8486, 0.2583], ["O", 0.8325, 0.7574, 0.4675], ["O", 0.9518, 0.0309, 0.7535], ["Lu", 0.4317, 0.083, 0.2717], ["O", 0.1407, 0.2371, 0.5287], ["Lu", 0.4081, 0.2276, 0.7032], ["Lu", 0.4901, 0.2064, 0.5151], ["O", 0.1942, 0.5841, 0.5399], ["Lu", 0.9337, 0.7242, 0.855], ["Lu", 0.1324, 0.0364, 0.5462], ["Lu", 0.4055, 0.7317, 0.8029], ["Lu", 0.0331, 0.758, 0.2807], ["Lu", 0.4178, 0.6776, 0.5666], ["O", 0.425, 0.2833, 0.4336], ["O", 0.2641, 0.7814, 0.8527], ["Lu", 0.7291, 0.119, 0.3541], ["O", 0.7938, 0.3582, 0.3422], ["O", 0.378, 0.8594, 0.7313], ["O", 0.483, 0.5028, 0.5657], ["O", 0.3899, 0.3478, 0.7765], ["Lu", 0.2933, 0.0809, 0.4], ["Lu", 0.2369, 0.8054, 0.5178], ["O", 0.5136, 0.634, 0.7451], ["O", 0.4206, 0.0129, 0.3533], ["O", 0.0355, 0.6686, 0.4753], ["O", 0.1281, 0.8477, 0.5826], ["O", 0.7337, 0.0193, 0.523], ["H", 0.2936, 0.5607, 0.2647], ["H", 0.9016, 0.1954, 0.2537], ["H", 0.9625, 0.9247, 0.2065], ["H", 0.2842, 0.8123, 0.2216], ["H", 0.9604, 0.5046, 0.8956], ["H", 0.6255, 0.0586, 0.8712], ["H", 0.7364, 0.8237, 0.8781], ["H", 0.2941, 0.8273, 0.8898]]}, "structure_after_r2scan": {"lattice_angstrom": [[11.0, 0.0, 0.0], [-5.5, 9.526, 0.0], [0.0, 0.0, 22.979]], "sites_fractional": [["Mo", 0.201, 0.718, 0.0657], ["S", 0.8659, 0.3818, 0.0002], ["S", 0.8647, 0.3805, 0.1348], ["Mo", 0.3686, 0.0517, 0.0651], ["S", 0.0346, 0.7186, 0.9992], ["S", 0.0361, 0.7199, 0.1343], ["Mo", 0.2028, 0.2186, 0.0652], ["S", 0.8687, 0.8837, 0.997], ["S", 0.8642, 0.8835, 0.1302], ["Mo", 0.3684, 0.5506, 0.065], ["S", 0.0356, 0.2198, 0.9975], ["S", 0.0344, 0.2153, 0.1336], ["Mo", 0.5368, 0.8833, 0.0642], ["S", 0.1986, 0.5486, 0.9978], ["S", 0.2022, 0.5514, 0.1336], ["Mo", 0.5343, 0.3843, 0.0659], ["S", 0.2029, 0.0525, 0.9967], ["S", 0.2039, 0.0528, 0.1331], ["Mo", 0.6991, 0.7152, 0.0647], ["S", 0.3693, 0.3845, 0.9971], ["S", 0.3678, 0.3849, 0.1335], ["Mo", 0.8675, 0.0518, 0.0643], ["S", 0.5343, 0.7156, 0.9961], ["S", 0.5343, 0.7168, 0.1328], ["Mo", 0.6998, 0.2141, 0.0666], ["S", 0.3681, 0.8843, 0.9972], ["S", 0.3719, 0.8855, 0.1315], ["Mo", 0.8682, 0.5508, 0.0672], ["S", 0.536, 0.2182, 0.9983], ["S", 0.5338, 0.2176, 0.1345], ["Mo", 0.0367, 0.886, 0.0657], ["S", 0.7021, 0.549, 0.9981], ["S", 0.7005, 0.5507, 0.1344], ["Mo", 0.0331, 0.3825, 0.0671], ["S", 0.7015, 0.0514, 0.9963], ["S", 0.7016, 0.0477, 0.1332], ["Lu", 0.7132, 0.3436, 0.2573], ["O", 0.1458, 0.9322, 0.3388], ["Lu", 0.9648, 0.1365, 0.6725], ["Lu", 0.72, 0.8574, 0.7547], ["O", 0.3946, 0.5816, 0.8748], ["N", 0.3391, 0.1624, 0.5926], ["Lu", 0.0064, 0.7833, 0.412], ["O", 0.6208, 0.791, 0.6104], ["O", 0.9085, 0.4981, 0.675], ["N", 0.0897, 0.6475, 0.3602], ["Lu", 0.838, 0.5839, 0.5215], ["N", 0.5659, 0.7307, 0.4819], ["Lu", 0.5951, 0.0853, 0.7625], ["Lu", 0.0837, 0.2042, 0.438], ["O", 0.6609, 0.4261, 0.4787], ["Lu", 0.02, 0.4541, 0.3174], ["O", 0.8735, 0.0281, 0.3891], ["O", 0.627, 0.1791, 0.5619], ["Lu", 0.0306, 0.4508, 0.6153], ["O", 0.5271, 0.1052, 0.6728], ["Lu", 0.3535, 0.4096, 0.3473], ["N", 0.9509, 0.978, 0.6053], ["O", 0.1021, 0.9945, 0.4554], ["Lu", 0.1394, 0.5357, 0.452], ["N", 0.2674, 0.5373, 0.3084], ["Lu", 0.4945, 0.5029, 0.4678], ["O", 0.8678, 0.2258, 0.6131], ["O", 0.3625, 0.5324, 0.6423], ["O", 0.5156, 0.336, 0.8804], ["O", 0.8938, 0.5511, 0.9052], ["O", 0.6298, 0.1241, 0.2613], ["Lu", 0.8096, 0.2336, 0.5073], ["Lu", 0.7247, 0.3562, 0.8603], ["O", 0.9294, 0.5236, 0.2529], ["Lu", 0.5981, 0.5982, 0.6445], ["Lu", 0.7709, 0.8425, 0.5403], ["O", 0.9231, 0.1747, 0.2892], ["Lu", 0.3295, 0.7607, 0.3491], ["Lu", 0.3288, 0.1827, 0.8449], ["O", 0.5805, 0.8781, 0.3719], ["O", 0.9606, 0.3849, 0.8548], ["O", 0.5729, 0.5411, 0.378], ["O", 0.1786, 0.9578, 0.6969], ["Lu", 0.2886, 0.3297, 0.5917], ["O", 0.2092, 0.2447, 0.6767], ["O", 0.994, 0.6653, 0.7762], ["Lu", 0.2019, 0.8706, 0.7762], ["O", 0.3235, 0.7468, 0.4425], ["O", 0.7256, 0.5455, 0.821], ["O", 0.6574, 0.1607, 0.4338], ["O", 0.5149, 0.2897, 0.3004], ["O", 0.5885, 0.91, 0.8053], ["O", 0.7768, 0.7173, 0.7067], ["O", 0.3911, 0.0862, 0.7798], ["O", 0.8736, 0.7775, 0.34], ["Lu", 0.5187, 0.5118, 0.8315], ["Lu", 0.7028, 0.7747, 0.3948], ["Lu", 0.9689, 0.8234, 0.6531], ["O", 0.2021, 0.5153, 0.7909], ["O", 0.7487, 0.3218, 0.7668], ["O", 0.1099, 0.9497, 0.8428], ["O", 0.9758, 0.3228, 0.4382], ["O", 0.8655, 0.4262, 0.5595], ["O", 0.6199, 0.1348, 0.8631], ["O", 0.7918, 0.6735, 0.592], ["N", 0.7999, 0.8386, 0.8504], ["O", 0.3571, 0.0045, 0.4804], ["O", 0.0636, 0.3695, 0.6969], ["Lu", 0.7734, 0.5314, 0.7338], ["O", 0.5923, 0.4028, 0.6763], ["Lu", 0.6417, 0.0016, 0.6114], ["O", 0.7253, 0.0262, 0.7006], ["O", 0.2781, 0.4356, 0.4299], ["Lu", 0.5356, 0.9252, 0.4639], ["Lu", 0.6271, 0.3459, 0.3925], ["Lu", 0.003, 0.0179, 0.3199], ["N", 0.4213, 0.8655, 0.5741], ["Lu", 0.1724, 0.4324, 0.8761], ["Lu", 0.7107, 0.3074, 0.637], ["Lu", 0.9882, 0.0467, 0.8385], ["O", 0.1865, 0.1954, 0.3568], ["O", 0.0258, 0.9257, 0.2388], ["Lu", 0.2833, 0.4386, 0.7239], ["Lu", 0.326, 0.9181, 0.6466], ["O", 0.167, 0.2409, 0.8671], ["Lu", 0.9935, 0.457, 0.764], ["O", 0.2695, 0.8301, 0.2591], ["O", 0.8275, 0.7467, 0.4658], ["O", 0.9446, 0.0257, 0.7523], ["Lu", 0.421, 0.0654, 0.275], ["O", 0.1358, 0.2264, 0.5276], ["Lu", 0.3721, 0.1939, 0.6979], ["Lu", 0.4791, 0.2071, 0.5194], ["O", 0.1901, 0.566, 0.545], ["Lu", 0.9176, 0.7217, 0.8527], ["Lu", 0.132, 0.0291, 0.5497], ["Lu", 0.3948, 0.7251, 0.8027], ["Lu", 0.0322, 0.7443, 0.2826], ["Lu", 0.4198, 0.6709, 0.5643], ["O", 0.4211, 0.2742, 0.4317], ["O", 0.2554, 0.7772, 0.854], ["Lu", 0.7288, 0.1017, 0.3516], ["O", 0.7884, 0.3357, 0.3391], ["O", 0.3307, 0.8113, 0.7268], ["O", 0.4876, 0.4836, 0.5587], ["O", 0.3765, 0.3338, 0.7761], ["Lu", 0.2906, 0.0686, 0.4025], ["Lu", 0.2351, 0.8015, 0.5206], ["O", 0.5072, 0.6309, 0.7546], ["O", 0.4214, 0.0, 0.3559], ["O", 0.0341, 0.6588, 0.4783], ["O", 0.1253, 0.8347, 0.589], ["O", 0.7317, 0.0149, 0.5218], ["H", 0.289, 0.548, 0.2644], ["H", 0.8989, 0.1739, 0.2487], ["H", 0.9617, 0.908, 0.2071], ["H", 0.2823, 0.7842, 0.2258], ["H", 0.9582, 0.5161, 0.8948], ["H", 0.621, 0.0495, 0.8715], ["H", 0.7162, 0.8209, 0.8756], ["H", 0.2893, 0.829, 0.8897]]}, "definitions": "The barrier for holes is the channel's valence edge less the insulator's, and that for electrons is the insulator's conduction edge less the channel's. By our own rule, the glass's valence edge passes over one filled level for every 20 anions, which in oxides usually puts it 0.2 to 0.7 eV under the highest, and with nitrogen can put it further. Its conduction edge passes over up to as many empty levels that are spread over fewer than ten atoms.", "notes_on_the_results": {"why_null": "Most of this design's stacks have no gap, so charge can cross their interfaces and pin the line-up. The mean barriers are left null, as are those of each stack with no gap."}, "run_times": ["r²SCAN and HSE06 on the channel in our DFT code, 2 runs (3 to 12 atoms): 8 to 30 s each on 16 vCPUs (AMD EPYC, Intel Xeon).", "melt, quench and vibrations of the glass with PET-MAD, 6 runs (102 atoms): 1,807 to 3,813 s each on 4 vCPUs (AMD EPYC).", "r²SCAN relaxation of the glass in our DFT code, 6 runs (102 atoms): 217 to 695 s each on 16 vCPUs (AMD EPYC).", "levels of the glass in our DFT code, once with HSE06 and twice with dielectric-dependent PBE0, 6 runs (102 atoms): 584 to 1,230 s each on 16 vCPUs (AMD EPYC, Intel Xeon).", "melt and quench of the film with PET-MAD, 16 runs (121 atoms): 1,687 to 3,472 s each on 4 vCPUs (AMD EPYC).", "relaxation of the sheet on the film with PET-MAD and D3, 16 runs (157 atoms): 213 to 610 s each on 4 vCPUs (AMD EPYC, Intel Xeon).", "r²SCAN+rVV10 relaxation of the stack in our DFT code, 16 runs (157 atoms): 114 to 270 s each on 16 vCPUs (AMD EPYC, Intel Xeon)."]}